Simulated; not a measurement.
{"formula": "InSnAsSe", "space_group": "P3m1", "property": "refractive index and optical absorption", "method": {"name": "r²SCAN+rVV10 by independent particles, moved to HSE06's gap, without excitons, local fields, phonons or spin–orbit coupling", "program": "dft", "known_error": "In our tests on 54 crystals with direct gaps over 1.2 eV, it missed the refractive index measured below the gap by 3% on average, while Abbe numbers were about a quarter too high, and absorption near the edge was often only half the measured."}, "notes": ["Local fields would lower the index and the absorption most for light polarised perpendicular to its layers. In our tests on four layered semiconductors, that index less the one within the layers was 0.2 to 0.6 too high, so a large birefringence may be half the real one, and a small one many times too small or of the wrong sign.", "Coordinates of k are in the reciprocal axes of the conventional cell."], "caution": "The crystal's structure or ground state is in some doubt; see the notes after the results.", "values": {"refractive_index_at_long_wavelengths": 3.4, "electronic_permittivity": 11.6, "refractive_index_at_589_nm": 3.83, "refractive_index_at_589_nm_by_polarisation": {"across c": 3.8, "along c": 3.97}, "birefringence_at_long_wavelengths": 0.341, "birefringence_at_589_nm": 0.168, "abbe_number": null, "onset_of_direct_absorption_at_1_per_μm_eV": 0.61, "onset_above_band_gap_eV": 0.08, "onset_of_direct_absorption_at_10_per_μm_eV": 1.86, "direct_absorption_at_589_nm_per_μm": 17, "efficiency_of_an_ideal_solar_cell_0.5_μm_thick_by_direct_absorption_percent": 14.3}, "structure": {"cell": {"a": 4.059, "c": 8.163}, "sites": [["In", "1a", 0, 0, 0], ["Sn", "1a", 0, 0, 0.3441], ["As", "1b", "1/3", "2/3", 0.4923], ["Se", "1c", "2/3", "1/3", 0.8485]], "relaxed_in": "r²SCAN+rVV10", "starting_structure": "a calculated one from the Alexandria database"}, "ground_state": {"method": "r²SCAN+rVV10", "program": "dft", "energy_above_hull_meV_per_atom": 67, "magnetic_order": "none"}, "notes_on_the_results": {"notes": ["Every transition is moved up by 0.15 eV, which makes the least direct gap 0.61 eV, as in HSE06. The band gap in HSE06 is 0.53 eV, and without phonons nothing is absorbed between the two.", "The transition across r²SCAN+rVV10's least direct gap, at a point near k = (0.02, 0.01, 0.5), is allowed: its Kane energy 2|p|²/m is 2.85 eV, as a mean over polarisations (0.65 across c and 7.2 along c).", "Some polarisation reaches 1 per μm at 0.61 eV, and at 1.10 eV all of them do, a spread of 0.49 eV. By axis, it is first reached at 1.10 eV across c and 0.61 eV along c.", "Up to 8 eV, the mean ε₂, smoothed, has peaks of 2.0 at 0.7 eV and 20 at 4.2 eV.", "Light of 589 nm lies above the direct gap, so the index there is the real part of a complex one, which we haven't tested and which can change fast with the wavelength. The mean index doesn't rise from 656 nm to 486, where it is 3.86 and 3.73, so it has no Abbe number.", "Sunlight (AM1.5G) offers 65.9 mA/cm² above the band gap of 0.53 eV, of which a film 500 nm thick on a mirror, with no reflection at its front, absorbs 58.9 by direct transitions. With only the radiative loss of a perfect absorber with that gap, a film's efficiency would be 14.3%.", "Spin–orbit coupling, which is left out, narrows the band gap by 0.06 eV, but hardly changes the least direct one.", "The onsets share the error of HSE06's gap. In our tests on 27 semiconductors to which it gave under 1 eV, HSE06 missed the measured gap by 0.2 eV on average.", "The remaining notes are on the crystal's structure and ground state.", "In r²SCAN+rVV10, a gap as narrow as this crystal's is often half the real one, or less."]}, "run_times": {"this_property": ["HSE06 single point with band energies (4 atoms, 196 k-points, bands at 5 k-points): 30 s on 16 vCPUs (AMD EPYC).", "r²SCAN+rVV10 single point with independent-particle optics, 2 runs (4 atoms, 375 k-points): 15 s (1 k-point for the optics, 6 empty bands) and 3.5 min (22 empty bands) on 4 vCPUs (AMD EPYC).", "Together these used 23 vCPU-minutes."]}}